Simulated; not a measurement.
{"formula": "ErCo2Si2", "space_group": "I4/mmm", "property": "surface energy and work function", "of": {"face": "(1 0 1)", "termination": "half a plane of Er, with Co at 0.89 Å beneath it as cut"}, "method": {"name": "r²SCAN on a slab", "program": "our DFT code", "known_error": "In our r²SCAN tests, work functions were 0.2 eV too low on average and up to 0.7 (37 faces of 16 crystals), and five elements' mean surface energies within 21% of measurement; compounds' are untested."}, "notes": ["The slab has no spin, so any moment that Co would take up at the face is left out.", "The surface stress is rough: in our test on one face of a metal, it went from 0.8 to 1.9 N/m with the mesh and the thickness.", "The cut leaves half of one plane on each side, and a face that ends in a whole plane can have very different values.", "The cut breaks 20.1 Er–Co (3.08 Å), 20.1 Er–Si (2.98 Å), 10.1 Co–Co (2.71 Å) and 10.1 Co–Si (2.25 Å) bonds per nm², for the two new faces together.", "The slab is bare and stoichiometric. A learned potential (PET-OMat) chose its cut and starting positions, from which r²SCAN relaxed it. A reconstruction may have been missed, and no other thickness was tried.", "The remaining notes are on the crystal's structure and ground state.", "Er is calculated as trivalent, with its 4f electrons held in the core, so their moment and levels are left out. Its PAW file is pslibrary's, regenerated with an added f projector that was set by agreement with VASP."], "structure": {"cell": {"a": 3.828, "c": 9.656}, "sites": [["Er", "2a", 0, 0, 0], ["Co", "4d", 0, 0.5, 0.25], ["Si", "4e", 0, 0, 0.3718]], "relaxed_in": "r²SCAN", "starting_structure": "a measured one from the Crystallography Open Database", "slab": {"atoms": 40, "thickness_A": 14.2, "surface_cell": {"a": 3.83, "b": 10.39, "gamma": 90.0}}}, "values": {"surface_energy_J_per_m2": 2.41, "work_function_eV": 3.51, "tensile_surface_stress_averaged_over_directions_N_per_m": 0.4, "outer_atoms_move_out_from_slab_middle_A": {"Er": -0.22}}, "ground_state": {"method": "r²SCAN", "program": "our DFT code", "energy_above_hull_meV_per_atom": 0, "magnetic_order_without_4f_moments": "none"}, "notes_on_the_results": {"notes": ["Another cut of this face gives 2.44 J/m², as the mean of its two sides."]}, "run_times": {"this_property": ["The learned potential PET-OMat, first guess at the structure, which DFT may not use (5 atoms): 9 s on 4 vCPUs (Intel Xeon).", "The learned potential PET-OMat, screening and relaxations of candidate slabs, 3 runs (at most 112 atoms): from 48 s (1 face) to 2.7 min (13 faces) on 16 vCPUs (AMD EPYC), summing to 4.3 min.", "Our DFT code, r²SCAN relaxation in a fixed cell, 3 runs (cell with vacuum, 5 steps): from 29 s (15 atoms, 100 k-points) to 3.9 min (30 atoms, 50 k-points) on 4 vCPUs, summing to 6.8 min.", "Our DFT code, r²SCAN relaxation in a fixed cell, 2 runs (cell with vacuum): 45 s (20 atoms, 100 k-points, 5 steps) and 1.7 min (40 atoms, 40 k-points, 6 steps) on 16 vCPUs (Intel Xeon).", "Our DFT code, r²SCAN single point, 7 runs: from 34 s (5 atoms, 3,150 k-points) to 3.0 min (30 atoms, 120 k-points, cell with vacuum) on 4 vCPUs (Intel Xeon), summing to 11 min.", "Our DFT code, r²SCAN single point, 3 runs: from 37 s (10 atoms, 1,710 k-points) to 97 s (20 atoms, 225 k-points, cell with vacuum) on 16 vCPUs (Intel Xeon), summing to 3.4 min.", "Together these used 4.0 vCPU-hours.", "These runs were for 5 cuts of its faces together."]}}